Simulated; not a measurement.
{"formula": "Sr3PdSn3Bi2", "space_group": "P-62m", "property": "orbital make-up of the electronic states", "method": {"name": "r²SCAN+rVV10, with Löwdin's projections of the states", "program": "our DFT code", "known_error": "In our tests on 61 crystals, our DFT code and VASP agreed within 0.05 eV on a centre and 1 point on a share nine times in ten, but another choice of orbitals often changes a share by 10 to 60% of itself, and typically moves a centre by 0.1 eV, or by 0.3 for an early metal's d and 0.7 for a metal's p."}, "notes": ["Our DFT code projects the states on free atoms' orbitals, made orthogonal by Löwdin's method, and our own script averages over energy, so counts and shares are approximate.", "A shell's centre is the mean energy of the middle 80% of its filled states, over all its element's atoms, and its marks are the means around their 10% and 90% points. Its count includes its share of the bonds, so a formally empty shell has one too.", "Energies are from the Fermi level, and states are counted down to −12 eV, or −17 for Sn 5s, Sn 5p, Bi 6s and Bi 6p. A shell may have gaps between its marks, so its centre is a mean and needn't be a level. Weight in a distant band can pull a mark far out, and the centre too.", "Densities of states are of both spins, and are converged to about 5%, except beside narrow peaks and in dips. Those at the Fermi level are averaged over about 0.1 eV, so beside a steep edge they take in its tail.", "The rest of the states lies in shells that aren't named, such as most elements' outer s, or in no orbital, as between the atoms. Most metals' empty p shells aren't projected on, so their neighbours' counts and shares take in part of that weight.", "The empty d shell of Sr is projected on for the shares, and not for the counts.", "The d shell of Sr is wide enough to take in part of the neighbours' states, so its weight at the Fermi level can be too high.", "These states are calculated without spin–orbit coupling, which would split Bi 6p and Sn 5p."], "values": {"filled_shells": {"Pd 4d": {"electrons_per_atom": 9.4, "centre_eV": -3.17, "lower_mark_eV": -4.1, "upper_mark_eV": -2.0}, "Sn 5s": {"electrons_per_atom": 1.6, "centre_eV": -7.04, "lower_mark_eV": -9.5, "upper_mark_eV": -2.0}, "Sn 5p": {"electrons_per_atom": 2.9, "centre_eV": -2.62, "lower_mark_eV": null, "upper_mark_eV": -0.5}, "Bi 6s": {"electrons_per_atom": 1.8, "centre_eV": -11.06, "lower_mark_eV": -11.5, "upper_mark_eV": -7.4}, "Bi 6p": {"electrons_per_atom": 4.1, "centre_eV": -2.41, "lower_mark_eV": -4.7, "upper_mark_eV": -1.0}}, "states_at_the_fermi_level_per_eV_per_atom": 0.43, "mean_states_per_eV_per_atom_in_ranges_from_the_fermi_level": {"−1.5 to 0 eV": 0.45, "−0.3 to 0 eV": 0.4, "0 to 0.3 eV": 0.48, "0 to 1.5 eV": 0.43}, "shares_at_the_fermi_level_percent": {"Sn 5p": 38, "Sr 4d": 22, "Bi 6p": 18, "Pd 4d": 8, "Sn 5s": 7, "Bi 6s": 2, "the rest": 5}, "states_at_the_fermi_level_per_eV_per_atom_of_its_element": {"Sr 4d": 0.28, "Pd 4d": 0.31, "Sn 5s": 0.09, "Sn 5p": 0.49, "Bi 6s": 0.04, "Bi 6p": 0.36}}, "structure": {"cell": {"a": 8.22, "c": 4.571}, "sites": [["Sr", "3f", 0.3907, 0, 0], ["Pd", "1a", 0, 0, 0], ["Sn", "3g", 0.7805, 0, 0.5], ["Bi", "2d", "1/3", "2/3", 0.5]], "relaxed_in": "r²SCAN+rVV10", "starting_structure": "a calculated one from the Alexandria database"}, "ground_state": {"method": "r²SCAN+rVV10", "program": "our DFT code", "energy_above_hull_meV_per_atom": 63, "magnetic_order": "none"}, "notes_on_the_results": {"notes": ["Part of Sn 5p lies far down, among the s bands, which pull its lower mark down to −6.3 eV, so that isn't given as a value.", "Within 1.5 eV of the Fermi level the density of states, per eV and atom and averaged over about 0.1 eV, is highest (0.78) at the lower end of that range. Within 1.5 eV of the Fermi level it is lowest (0.26) at +1.45 eV."]}, "run_times": {"this_property": ["Our DFT code, r²SCAN+rVV10 single point with density of states, 2 runs (9 atoms, 200 k-points, 1,215-point k-mesh for the density of states): 28 to 30 s each on 16 vCPUs (AMD EPYC).", "Of these, the runs added for the analysis of the shells (methods run: r²SCAN+rVV10) used 7.5 vCPU-minutes.", "Of these, the runs added for the analysis of the Fermi level (methods run: r²SCAN+rVV10) used 8.0 vCPU-minutes.", "A calculation may also rest on runs that weren't added for it."]}}